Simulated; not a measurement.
{"series": "The ions of IrOₙI, in the gas", "what_changes": "the number of O ligands, n", "about": "These values are gathered from the members' own records, and the series may have further members that aren't given here. A pair of members is compared in the methods that have both. The methods disagree on it if two put it in opposite orders, each by more than any stated margin, and it's otherwise too close to tell if one is within that margin. Signs are counted likewise. A percentage is null where the mean size is within the margin. Agreement between methods doesn't show that they're right.", "quantities": [{"quantity": "the vertical ionisation energy, in eV", "methods_and_checks": ["Single points in PySCF, in a triple-zeta basis with diffuse functions (quadruple zeta for CCSD(T)), on ωB97X-D3(BJ) structures, with a shared spin–orbit shift and, unless the value is vertical, zero-point energy. A member may never have been made. The check that follows covers only the members that are marked as within it. On 24 measured vertical ionisation energies of transition metals' compounds (d⁰ and d¹⁰ halides and oxides, metallocenes and two carbonyls), ωB97M-V is off by a mean of 0.22 eV (2.3%), which passes the limit of 5% that was set beforehand, as do its trends."], "members": [{"member": "IrI", "ωB97M-V": 8.59, "PBE0-D3(BJ)": 8.44, "r²SCAN-D4": 8.39, "B2GP-PLYP-D3(BJ)": 8.46, "CCSD(T)": 8.41}, {"member": "IrOI", "note": "The methods disagree on the spin of IrOI: the triplet is lower in PBE0-D3(BJ), by up to 0.02 eV. The relaxed IrOI is taken as the singlet in every method. In ωB97M-V, IrOI⁺ at the neutral's structure is a mixture of spins (⟨S²⟩ is 1.11, against 0.75 for a pure doublet), and no energy is corrected for that. Its own record has more doubts.", "ωB97M-V": 9.46, "PBE0-D3(BJ)": 9.27, "r²SCAN-D4": 9.17, "B2GP-PLYP-D3(BJ)": 9.44, "CCSD(T)": 9.36}, {"member": "IrO2I", "ωB97M-V": 9.81, "PBE0-D3(BJ)": 9.68, "r²SCAN-D4": 9.46, "B2GP-PLYP-D3(BJ)": 9.54, "CCSD(T)": 9.61}], "agreement": {"margin": 0.05, "all methods": {"on_each_member's_sign": {"agree": 3, "disagree": 0}, "on_each_pair's_order": {"agree": 3, "disagree": 0}}, "PBE0-D3(BJ) against ωB97M-V": {"on_each_member's_sign": {"agree": 3, "disagree": 0}, "on_each_pair's_order": {"agree": 3, "disagree": 0}, "mean_difference": -0.157, "mean_absolute_difference_as_percent_of_the_mean_size": 1.7, "mean_absolute_difference_in_changes_between_members_as_percent_of_their_mean_size": 4.9}, "r²SCAN-D4 against ωB97M-V": {"on_each_member's_sign": {"agree": 3, "disagree": 0}, "on_each_pair's_order": {"agree": 3, "disagree": 0}, "mean_difference": -0.28, "mean_absolute_difference_as_percent_of_the_mean_size": 3.0, "mean_absolute_difference_in_changes_between_members_as_percent_of_their_mean_size": 12.3}, "B2GP-PLYP-D3(BJ) against ωB97M-V": {"on_each_member's_sign": {"agree": 3, "disagree": 0}, "on_each_pair's_order": {"agree": 3, "disagree": 0}, "mean_difference": -0.14, "mean_absolute_difference_as_percent_of_the_mean_size": 1.5, "mean_absolute_difference_in_changes_between_members_as_percent_of_their_mean_size": 20.5}, "CCSD(T) against ωB97M-V": {"on_each_member's_sign": {"agree": 3, "disagree": 0}, "on_each_pair's_order": {"agree": 3, "disagree": 0}, "mean_difference": -0.16, "mean_absolute_difference_as_percent_of_the_mean_size": 1.7, "mean_absolute_difference_in_changes_between_members_as_percent_of_their_mean_size": 8.2}}}, {"quantity": "the adiabatic ionisation energy, in eV", "methods_and_checks": ["Single points in PySCF, in a triple-zeta basis with diffuse functions (quadruple zeta for CCSD(T)), on ωB97X-D3(BJ) structures, with a shared spin–orbit shift and, unless the value is vertical, zero-point energy. A member may never have been made. Each ion has the lowest form that any start reached. Other isomers weren't searched for, and may lie lower. The check that follows covers only the members that are marked as within it. On 23 measured adiabatic ionisation energies of transition metals' compounds (small oxides, carbonyls, Cp compounds and three monofluorides), ωB97M-V is off by a mean of 0.22 eV (2.9%), which passes the limit of 5% that was set beforehand, as do its trends."], "members": [{"member": "IrI", "note": "The spin–orbit shift, which is only rough for a transition metal's ions, is 0.12 eV for this value. With the spin–orbit shift, which the relaxation lacks, the relaxed IrI⁺ is 0.06 eV higher than at the neutral's structure, so it may not be the lowest form.", "ωB97M-V": 8.65, "PBE0-D3(BJ)": 8.51, "r²SCAN-D4": 8.46, "B2GP-PLYP-D3(BJ)": 8.51, "CCSD(T)": 8.49}, {"member": "IrOI", "note": "The methods disagree on the spin of IrOI: the triplet is lower in PBE0-D3(BJ), by up to 0.02 eV. The relaxed IrOI is taken as the singlet in every method. In ωB97M-V, IrOI is a mixture of spins (⟨S²⟩ is 0.40, against 0.00 for a pure singlet), and no energy is corrected for that. Its own record has more doubts.", "ωB97M-V": 9.36, "PBE0-D3(BJ)": 9.16, "r²SCAN-D4": 9.06, "B2GP-PLYP-D3(BJ)": 9.29, "CCSD(T)": 9.33}, {"member": "IrO2I", "ωB97M-V": 9.79, "PBE0-D3(BJ)": 9.63, "r²SCAN-D4": 9.42, "B2GP-PLYP-D3(BJ)": 9.54, "CCSD(T)": 9.63}], "agreement": {"margin": 0.05, "all methods": {"on_each_member's_sign": {"agree": 3, "disagree": 0}, "on_each_pair's_order": {"agree": 3, "disagree": 0}}, "PBE0-D3(BJ) against ωB97M-V": {"on_each_member's_sign": {"agree": 3, "disagree": 0}, "on_each_pair's_order": {"agree": 3, "disagree": 0}, "mean_difference": -0.167, "mean_absolute_difference_as_percent_of_the_mean_size": 1.8, "mean_absolute_difference_in_changes_between_members_as_percent_of_their_mean_size": 5.3}, "r²SCAN-D4 against ωB97M-V": {"on_each_member's_sign": {"agree": 3, "disagree": 0}, "on_each_pair's_order": {"agree": 3, "disagree": 0}, "mean_difference": -0.287, "mean_absolute_difference_as_percent_of_the_mean_size": 3.1, "mean_absolute_difference_in_changes_between_members_as_percent_of_their_mean_size": 15.8}, "B2GP-PLYP-D3(BJ) against ωB97M-V": {"on_each_member's_sign": {"agree": 3, "disagree": 0}, "on_each_pair's_order": {"agree": 3, "disagree": 0}, "mean_difference": -0.153, "mean_absolute_difference_as_percent_of_the_mean_size": 1.7, "mean_absolute_difference_in_changes_between_members_as_percent_of_their_mean_size": 15.8}, "CCSD(T) against ωB97M-V": {"on_each_member's_sign": {"agree": 3, "disagree": 0}, "on_each_pair's_order": {"agree": 3, "disagree": 0}, "mean_difference": -0.117, "mean_absolute_difference_as_percent_of_the_mean_size": 1.3, "mean_absolute_difference_in_changes_between_members_as_percent_of_their_mean_size": 11.4}}}, {"quantity": "the adiabatic electron affinity, in eV", "methods_and_checks": ["Single points in PySCF, in a triple-zeta basis with diffuse functions (quadruple zeta for CCSD(T)), on ωB97X-D3(BJ) structures, with a shared spin–orbit shift and, unless the value is vertical, zero-point energy. A member may never have been made. Each ion has the lowest form that any start reached. Other isomers weren't searched for, and may lie lower. The check that follows covers only the members that are marked as within it. On 36 measured adiabatic electron affinities of transition metals' compounds (mostly oxides and carbonyls, with only two halides), ωB97M-V is off by a mean of 0.20 eV (9.8%), which passes the limit of 12% that was set beforehand, as do its trends."], "members": [{"member": "IrI", "note": "The doublet of IrI⁻ lies too close to its quartet to be sure of its spin.", "ωB97M-V": 1.87, "PBE0-D3(BJ)": 1.93, "r²SCAN-D4": 2.04, "B2GP-PLYP-D3(BJ)": 1.94, "CCSD(T)": 2.02}, {"member": "IrOI", "note": "The methods disagree on the spin of IrOI: the triplet is lower in PBE0-D3(BJ), by up to 0.02 eV. The relaxed IrOI is taken as the singlet in every method. The methods disagree on the spin of IrOI⁻: the quartet is lower in ωB97M-V, by up to 0.02 eV. The relaxed IrOI⁻ is taken as the doublet in every method. Its own record has more doubts.", "ωB97M-V": 2.78, "PBE0-D3(BJ)": 2.7, "r²SCAN-D4": 2.64, "B2GP-PLYP-D3(BJ)": 2.62, "CCSD(T)": 2.7}, {"member": "IrO2I", "ωB97M-V": 2.69, "PBE0-D3(BJ)": 2.58, "r²SCAN-D4": 2.47, "B2GP-PLYP-D3(BJ)": 2.29, "CCSD(T)": 2.42}], "agreement": {"margin": 0.05, "all methods": {"on_each_member's_sign": {"agree": 3, "disagree": 0}, "on_each_pair's_order": {"agree": 3, "disagree": 0}}, "PBE0-D3(BJ) against ωB97M-V": {"on_each_member's_sign": {"agree": 3, "disagree": 0}, "on_each_pair's_order": {"agree": 3, "disagree": 0}, "mean_difference": -0.0433, "mean_absolute_difference_as_percent_of_the_mean_size": 3.4, "mean_absolute_difference_in_changes_between_members_as_percent_of_their_mean_size": 18.7}, "r²SCAN-D4 against ωB97M-V": {"on_each_member's_sign": {"agree": 3, "disagree": 0}, "on_each_pair's_order": {"agree": 3, "disagree": 0}, "mean_difference": -0.0633, "mean_absolute_difference_as_percent_of_the_mean_size": 7.2, "mean_absolute_difference_in_changes_between_members_as_percent_of_their_mean_size": 42.9}, "B2GP-PLYP-D3(BJ) against ωB97M-V": {"on_each_member's_sign": {"agree": 3, "disagree": 0}, "on_each_pair's_order": {"agree": 3, "disagree": 0}, "mean_difference": -0.163, "mean_absolute_difference_as_percent_of_the_mean_size": 8.6, "mean_absolute_difference_in_changes_between_members_as_percent_of_their_mean_size": 51.6}, "CCSD(T) against ωB97M-V": {"on_each_member's_sign": {"agree": 3, "disagree": 0}, "on_each_pair's_order": {"agree": 3, "disagree": 0}, "mean_difference": -0.0667, "mean_absolute_difference_as_percent_of_the_mean_size": 6.8, "mean_absolute_difference_in_changes_between_members_as_percent_of_their_mean_size": 46.2}}}, {"quantity": "the peak of the total cross section for ionisation by electrons, in Å²", "methods_and_checks": ["The binary-encounter-Bethe (BEB) model, on PySCF's Hartree–Fock orbitals with its threshold moved to DFT's ionisation energy, or on G₀W₀'s levels from ωB97X-D3(BJ). Both have core potentials beyond Ne. On 1 measured peak cross section of a transition metal's compound, BEB on Hartree–Fock's levels is off by 0.30 Å² (2.0%), but that is too few to judge."], "members": [{"member": "IrI", "BEB on Hartree–Fock's levels": 11.8, "BEB on G₀W₀'s levels": 13.3}, {"member": "IrOI", "note": "The methods disagree on the spin of IrOI: the triplet is lower in PBE0-D3(BJ), by up to 0.02 eV. The relaxed IrOI is taken as the singlet in every method. In ωB97M-V, IrOI is a mixture of spins (⟨S²⟩ is 0.40, against 0.00 for a pure singlet), and no energy is corrected for that.", "BEB on Hartree–Fock's levels": 11.1, "BEB on G₀W₀'s levels": 12.7}, {"member": "IrO2I", "BEB on Hartree–Fock's levels": 11.1, "BEB on G₀W₀'s levels": 13.0}], "agreement": {"BEB on G₀W₀'s levels against BEB on Hartree–Fock's levels": {"on_each_member's_sign": {"agree": 3, "disagree": 0}, "on_each_pair's_order": {"agree": 2, "disagree": 0, "too_close_to_tell": 1}, "mean_difference": 1.67, "mean_absolute_difference_as_percent_of_the_mean_size": 14.7, "mean_absolute_difference_in_changes_between_members_as_percent_of_their_mean_size": 57.1}}}, {"quantity": "the mean static electronic polarisability, in Å³", "methods_and_checks": ["ωB97M-V without its VV10 term, in PySCF, with all electrons in x2c-TZVPPall and diffuse functions. The polarisability is the electronic part alone, from the dipole in small static fields. The check that follows covers only the members that are marked as within it. On 16 measured polarisabilities (of hydrides, halides, three metallocenes and OsO4), ωB97M-V is off by a mean of 0.31 Å³ (3.6%), which passes the limit of 6% that was set beforehand, as do its trends."], "members": [{"member": "IrI", "ωB97M-V": 11.4}, {"member": "IrOI", "note": "The methods disagree on the spin of IrOI: the triplet is lower in PBE0-D3(BJ), by up to 0.02 eV. The relaxed IrOI is taken as the singlet in every method. In ωB97M-V, IrOI is a mixture of spins (⟨S²⟩ is 0.40, against 0.00 for a pure singlet), and no energy is corrected for that.", "ωB97M-V": 11.8}, {"member": "IrO2I", "ωB97M-V": 11.3}]}]}